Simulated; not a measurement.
{"formula": "CaMg4Zn2", "space_group": "R-3m", "property": "relaxed structure and formation energy", "method": {"name": "r²SCAN", "program": "dft", "known_error": "On alloys and other crystals with few anions or none in our tests, it missed measured formation enthalpies by 0.05 eV per atom and volumes by 1.5% on average. Its competing phases and elements may have used any of our builds. Put on one zero, their energies agreed within 0.13 meV per atom in nine of ten, but about one magnetic run in fifty ended in another state."}, "notes": ["A learned potential took the relaxation's first steps, and DFT finished it. No distortion of lower symmetry was looked for, except any that an order of spins or orbitals brings, so the crystal may be unstable against one.", "The hull is built from a list of measured and predicted phases of these elements, in the same method. Most of those were relaxed by a learned potential and then loosely by DFT, which in a few left the potential's cell as it was.", "The states at the Fermi level are averaged over about 0.1 eV.", "A label such as Mg1 counts that element's sites, in the structure's order.", "The formation energy is relative to fcc Ca, hcp Mg and hcp Zn."], "structure": {"cell": {"a": 4.722, "c": 24.269}, "sites": [["Ca", "3a", 0, 0, 0], ["Mg", "6c", 0, 0, 0.1386], ["Mg", "6c", 0, 0, 0.4218], ["Zn", "6c", 0, 0, 0.2548]], "relaxed_in": "r²SCAN", "before_relaxation": {"source": "a calculated one from the Alexandria database", "space_group": "R-3m", "cell": {"a": 4.796, "c": 23.683}, "sites": [["Ca", "3a", 0, 0, 0], ["Mg", "6c", 0, 0, 0.1401], ["Mg", "6c", 0, 0, 0.4209], ["Zn", "6c", 0, 0, 0.2602]]}}, "values": {"formation_energy_eV_per_atom": -0.09, "energy_above_hull_meV_per_atom": 50, "cohesive_energy_eV_per_atom": 1.79, "band_gap_eV": 0.0, "states_at_fermi_level_per_eV_per_atom": 0.47, "unenhanced_sommerfeld_coefficient_mJ_per_K2_per_mol_of_atoms": 1.11, "density_g_per_cm3": 2.85, "volume_Å3_per_atom": 22.32, "magnetic_order": "none", "dimensions_of_bonding": 3, "is_polar": false, "nearest_neighbours_Å": {"Mg–Zn": 2.74, "Ca–Zn": 3.33}, "neighbours": {"Ca": "6 Zn at 3.33 Å and 8 Mg (2 at 3.36 and 6 at 3.47 Å)", "Mg1": "4 Zn (1 at 2.82 and 3 at 3.09 Å), 6 Mg (3 at 2.99 and 3 at 3.05 Å) and 1 Ca at 3.36 Å", "Mg2": "3 Zn at 2.74 Å, 3 Mg at 2.99 Å and 3 Ca at 3.47 Å", "Zn": "7 Mg (3 at 2.74, 1 at 2.82 and 3 at 3.09 Å) and 3 Ca at 3.33 Å"}, "lowest_mixture_of_other_formulas": [{"formula": "CaMg2Zn", "space_group": "Cmcm", "share_of_atoms": 0.429, "formation_energy_eV_per_atom": -0.175, "structure_is_from": "OQMD"}, {"formula": "Mg", "share_of_atoms": 0.321}, {"formula": "CaMgZn5", "space_group": "Pnma", "share_of_atoms": 0.25, "formation_energy_eV_per_atom": -0.263, "structure_is_from": "Alexandria"}], "energy_above_that_mixture_meV_per_atom": 50}, "notes_on_the_results": {"notes": ["Another structure of this formula, one from Alexandria in space group Cmmm, lies 34 meV per atom below the crystal. That structure has a formation energy of −0.125 eV per atom and 22.4 Å³ per atom, and is listed with 7 atoms in its primitive cell. On its own mesh of k-points, that structure's gap is zero in r²SCAN.", "No moments survive from a start with parallel spins."]}, "run_times": {"relaxation_and_ground_state": ["The learned potential PET-MAD, first guess at the structure, which DFT may not use (7 atoms): 8 s on 4 vCPUs (AMD EPYC).", "r²SCAN single point, 4 runs (7 atoms): from 4 s (242 k-points, light settings) to 11 s (242 k-points, spin-polarised, light settings) on 4 vCPUs, summing to 30 s.", "r²SCAN relaxation (7 atoms, 256 k-points, 5 steps): 8 s on 4 vCPUs (AMD EPYC).", "r²SCAN relaxation (7 atoms, 578 k-points, 4 steps): 8 s on 16 vCPUs (AMD EPYC).", "r²SCAN single point with band energies (7 atoms, 338 k-points, bands at 154 k-points): 14 s on 4 vCPUs (Intel Xeon).", "Together these used 6.1 vCPU-minutes."]}}